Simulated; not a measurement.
{"formula": "Cs2CoSiO4", "space_group": "Cmc2_1", "property": "magnetic ordering temperature, exchange couplings and magnons", "method": {"name": "r²SCAN+U (U = 2.3 eV on Co) fit to collinear orders' energies, with a classical Monte Carlo", "program": "The DFT code and UppASD 6.0.2", "known_error": "On oxides and fluorides with a U it was mostly too low, and came within a quarter of the measured ordering temperature for 7 of 9 in our first test but only 1 of 11 in a second, where it gave 0.1 to 2 times the measured one, and it was far too high for a ferromagnetic iodide."}, "notes": ["These values belong to the calculated collinear order, which may well not be the real one, and another order would have others.", "The couplings are from the energies of collinear orders, with the relaxed crystal held. 15 runs were made, in cells of up to 32 atoms. The k-meshes have 16 to 45 points.", "The model leaves out anisotropy, which can hold a collinear order against a small gain.", "The Curie–Weiss temperature is much rougher than an ordering temperature, and can have the wrong sign where couplings compete.", "A coupling's neighbours are the number of such pairs that an atom of its first site has, on average.", "With the same couplings, quantum spins S would have mean-field and Curie–Weiss temperatures (S + 1)/S times as large as these classical ones.", "With a U the couplings and magnons may still be too strong. Classical spins order too low, which can hide that in the temperature.", "The remaining notes are on the crystal's structure and ground state.", "In our tests on oxides, the gap in r²SCAN with a U missed measured ones by 0.5 eV on average, and was about as often too wide as too narrow.", "r²SCAN+U can choose the wrong magnetic order, or give one to a crystal that really has none."], "caution": "Some of these results are doubtful; see the notes after them.", "values": {"neel_temperature_K": null, "mean_field_temperature_K": null, "curie_weiss_temperature_K": -12, "model_keeps_the_order": false, "magnon_bandwidth_meV": null, "mean_spins_with_what_they_induce_μB": {"Co": 3.0}, "chief_couplings": [{"pair": "Co–Co", "distance_Å": 5.13, "neighbours": 4, "spins": "half opposed", "J_meV": -0.39}, {"pair": "Co–Co", "distance_Å": 5.84, "neighbours": 2, "spins": "opposed", "J_meV": -0.76}, {"pair": "Co–Co", "distance_Å": 6.58, "neighbours": 2, "spins": "parallel", "J_meV": 0.0}, {"pair": "Co–Co", "distance_Å": 8.15, "neighbours": 2, "spins": "parallel", "J_meV": 0.0}, {"pair": "Co–Co", "distance_Å": 8.38, "neighbours": 2, "spins": "opposed", "J_meV": -0.08}]}, "structure": {"cell": {"a": 5.84, "b": 12.488, "c": 8.148}, "sites": [["Cs", "4a", 0, 0.0742, 0], ["Cs", "4a", 0, 0.4068, 0.8536], ["Co", "4a", 0, 0.2069, 0.5788], ["Si", "4a", 0, 0.3025, 0.2929], ["O", "4a", 0, 0.1731, 0.3347], ["O", "4a", 0, 0.3554, 0.479], ["O", "8b", 0.2277, 0.3408, 0.1925]], "relaxed_in": "r²SCAN+U (U = 2.3 eV on Co)", "starting_structure": "a measured one from the Crystallography Open Database"}, "ground_state": {"method": "r²SCAN+U", "program": "dft", "energy_above_hull_meV_per_atom": 0, "magnetic_order": "antiferromagnetic"}, "notes_on_the_results": {"notes": ["They are fitted to E = −Σ J e·e over pairs of unit vectors, so a positive J favours parallel spins. There are 6 couplings, out to 8.4 Å, which take in those of longer bonds. Of the couplings, 1 is too small to tell from none, and taken as none. The fit misses the energies by 0.00 meV per spin, where those energies span 2.5 meV per spin.", "All of one atom's couplings add up to: Co +1.69 meV. In such a sum each counts as positive where it favours this order. In the model, parallel spins lie 2.5 meV per spin above this order, with the structure held.", "Cooled in UppASD, the model ends in a spiral or canted state, 0.09 meV per spin below this order. That gain is 9.7% of the cooled state's energy. In that state the Co–Co pairs at 5.13 Å that are parallel in this order have a mean cosine of −0.26, and the Co–Co pairs at 5.13 Å that are opposed in this order have a mean cosine of −0.28.", "In a classical Monte Carlo (UppASD) the cooled state orders at 2.9 K, against 7.2 K in mean field. Since that state isn't the collinear order that was calculated, neither of its temperatures is given as a value."]}, "run_times": {"this_property": ["r²SCAN+U single point, 9 runs (32 atoms, spin-polarised): from 19 s to 31 s (both of those: 24 k-points) on 16 vCPUs (AMD EPYC), summing to 3.6 min.", "r²SCAN+U single point, 6 runs (spin-polarised): from 26 s (16 atoms, 45 k-points) to 64 s (32 atoms, 16 k-points) on 4 vCPUs (AMD EPYC), summing to 4.5 min.", "UppASD, classical Heisenberg Monte Carlo temperature scan with the model's ground state (4 spins and 24 couplings per cell, supercells of some thousands of spins): 58 s on 16 vCPUs (AMD EPYC).", "Together these used 90 vCPU-minutes."]}}